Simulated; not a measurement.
{"series": "The dislocations of Ni, each in its lowest form found", "what_changes": "the dislocation", "about": "These values are gathered from the members' own records, and the series may have further members that aren't given here. A pair of members is compared in the methods that have both. The methods disagree on it if two put it in opposite orders, each by more than any stated margin, and it's otherwise too close to tell if one is within that margin. Signs are counted likewise. A percentage is null where the mean size is within the margin. Agreement between methods doesn't show that they're right.", "quantities": [{"quantity": "the excess energy in that array, in eV for each Å of line", "methods_and_checks": ["Plane-wave PAW DFT, on periodic arrays of dislocations 1 to 4 nm apart. PBEsol relaxed the structures, or RPBE those of Fe, Co and Ni, and the other methods are single points. Three cores were compared with electron micrographs, within a check that failed on semiconductors. r²SCAN makes Al's Lomer core compact, as seen. In PBEsol, Ti's prismatic edge is 7% too narrow, and the partials of Al's 60° dislocation are 24% too far apart (18–36% by other fits, with 30% allowed). Energies, bond lengths and all other cores, including every bcc one, are unchecked."], "members": [{"member": "1/2⟨110⟩ 60° dislocation", "RPBE": 0.76, "r²SCAN": 0.918}, {"member": "1/2⟨110⟩ edge dislocation", "RPBE": 0.801, "r²SCAN": 0.963}], "agreement": {"margin": 0.005, "r²SCAN against RPBE": {"on_each_member's_sign": {"agree": 2, "disagree": 0}, "on_each_pair's_order": {"agree": 1, "disagree": 0}, "mean_difference": 0.16, "mean_absolute_difference_as_percent_of_the_mean_size": 20.5, "mean_absolute_difference_in_changes_between_members_as_percent_of_their_mean_size": 9.8}}}]}